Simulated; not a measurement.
{"formula": "Ag3CuCl8", "space_group": "C2/m", "property": "relaxed structure and formation energy", "method": {"name": "r²SCAN+U+rVV10 (U = 3 eV on Cu)", "program": "dft", "known_error": "On oxides, oxysalts and halides of mono- and divalent Cu in our tests, each left out of the fit of its elements' energies, it missed measured formation enthalpies by 0.02 eV per atom on average. Its competing phases and elements may have used any of our builds. Put on one zero, their energies agreed within 0.13 meV per atom in nine of ten, but about one magnetic run in fifty ended in another state."}, "notes": ["The energies of the metals with a U, and of O₂, F₂ and Cl₂, each have a shift that is fitted to measured formation enthalpies.", "A label such as Ag1 counts that element's sites, in the structure's order.", "The formation energy is relative to fcc Ag, Cu's fitted energy and Cl₂'s fitted energy.", "Our list of phases has no other structure of this formula, so none was compared.", "Its gap is called direct or indirect in the zone of the magnetic cell, which is twice as large as the crystal's primitive cell and folds its bands.", "r²SCAN+U+rVV10 can choose the wrong magnetic order, or give one to a crystal that really has none.", "Where Cu is beyond divalent, the gap and the moments can be false: r²SCAN with a U gave both to LaCuO₃, whose films are paramagnetic metals (Wang et al., arXiv:2504.07369, 2025)."], "caution": "Some of these results are doubtful; see the notes after them.", "structure": {"cell": {"a": 13.224, "b": 6.984, "c": 6.759, "beta": 116.28}, "sites": [["Ag", "2a", 0, 0, 0], ["Ag", "4f", 0.25, 0.25, 0.5], ["Cu", "2b", 0, 0.5, 0], ["Cl", "4i", 0.2521, 0, 0.2478], ["Cl", "4i", 0.2491, 0, 0.7543], ["Cl", "8j", -0.0053, 0.2676, 0.2337]], "relaxed_in": "r²SCAN+U+rVV10 (U = 3 eV on Cu)", "before_relaxation": {"source": "a calculated one from the Alexandria database", "space_group": "C2/m", "cell": {"a": 15.143, "b": 7.097, "c": 6.743, "beta": 113.2}, "sites": [["Ag", "2a", 0, 0, 0], ["Ag", "4f", 0.25, 0.25, 0.5], ["Cu", "2b", 0, 0.5, 0], ["Cl", "4i", 0.2407, 0, 0.2371], ["Cl", "4i", 0.248, 0, 0.7526], ["Cl", "8j", 0.0089, 0.2737, 0.2432]]}}, "values": {"formation_energy_eV_per_atom": -0.556, "energy_above_hull_meV_per_atom": 3, "band_gap_eV": 0.5, "gap_is_direct": false, "least_direct_gap_eV": 0.52, "density_g_per_cm3": 3.98, "volume_Å3_per_atom": 23.32, "magnetic_order": "antiferromagnetic", "kind_of_order_is_decided_in_this_method": true, "net_moment_μB_per_formula_unit": 0.0, "dimensions_of_bonding": 2, "is_polar": false, "nearest_neighbours_Å": {"Cu–Cl": 2.29, "Ag–Cl": 2.45}, "neighbours": {"Ag1": "6 Cl (4 at 2.47 and 2 at 3.00 Å) [AgCl₆ octahedron, uneven bonds, angles 82 to 98°]", "Ag2": "6 Cl (4 at 2.45 and 2 at 3.04 Å) [AgCl₆ octahedron, uneven bonds, angles 85 to 95°]", "Cu": "6 Cl (4 at 2.29 and 2 at 2.98 Å)", "Cl1": "3 Ag (2 at 2.45 and 1 at 3.00 Å, the nearest two 91° apart)", "Cl2": "2 Ag at 2.45 Å (91° apart) and 1 Cu at 2.98 Å", "Cl3": "1 Cu at 2.29 Å and 2 Ag at 2.47 and 3.04 Å"}, "shortest_distances_of_other_pairs_Å": {"Ag–Ag": 3.49, "Ag–Cu": 3.49}, "lowest_mixture_of_other_formulas": [{"formula": "AgCl2", "space_group": "C2/m", "share_of_atoms": 0.75, "formation_energy_eV_per_atom": -0.494, "structure_is_by_analogy": true}, {"formula": "CuCl2", "space_group": "C2/m", "share_of_atoms": 0.25, "formation_energy_eV_per_atom": -0.754, "structure_is_from": "the Materials Project"}], "energy_above_that_mixture_meV_per_atom": 3}, "notes_on_the_results": {"notes": ["DFT reaches this structure both by itself and after a learned potential has taken the relaxation's first steps. No distortion of lower symmetry was looked for, except any that an order of spins or orbitals brings, so the crystal may be unstable against one.", "The hull is built from a list of measured and predicted phases of these elements, in the same method. Most of those were relaxed by a learned potential and then loosely by DFT, which in a few left the potential's cell as it was. Where a further search of such a phase's structure and magnetic order ended lower and lowers the hull, that result counts.", "Through its 6 Cl, each Ag shares edges with 4 Ag and 2 Cu. Through its 6 Cl, Cu shares edges with 6 Ag.", "The strongest bonds, judged by their lengths, form layers, and the shortest contact between those is Cl–Cl at 3.32 Å.", "In its magnetic order, a distortion shifts atoms by up to 0.01 Å, which is averaged out in the structure that is given. Before that averaging, Cu has 6 Cl (4 at 2.28 to 2.29 and 2 at 2.96 to 3.00 Å).", "Occupations of the d shells' natural orbitals, out of 1 for each spin, with U = 3 eV on Cu: Cu, majority 1.00 × 3, 0.99 × 2 and minority 1.00 × 3, 0.99, 0.45.", "The electrons with a U may settle in several states, and this is the lowest that a search found in this cell.", "The crystal has moments on Ag, which has no U, and in our tests on such compounds the gap in r²SCAN+U+rVV10 was typically a third of HSE06's."]}, "run_times": {"relaxation_and_ground_state": ["The learned potential PET-MAD, first guess at the structure, which DFT may not use (12 atoms): 9 s on 4 vCPUs (AMD EPYC).", "r²SCAN+U+rVV10 single point, 5 runs (12 atoms): from 17 s (72 k-points, light settings) to 29 s (32 k-points, spin-polarised) on 4 vCPUs (Intel Xeon), summing to 1.9 min.", "r²SCAN+U+rVV10 single point, 27 runs (spin-polarised, light settings): from 7 s (12 atoms, 72 k-points) to 44 s (12 atoms, 60 k-points) on 16 vCPUs, summing to 7.9 min.", "r²SCAN+U+rVV10 search for the lowest filling of the orbitals, 2 runs (12 atoms, 8 k-points, spin-polarised, light settings): 26 to 29 s each on 4 vCPUs (Intel Xeon).", "r²SCAN+U+rVV10 search for the lowest filling of the orbitals (24 atoms, 8 k-points, spin-polarised, light settings): 33 s on 16 vCPUs (Intel Xeon).", "r²SCAN+U+rVV10 relaxation, 7 runs (spin-polarised): from 10 s (12 atoms, 60 k-points, 2 steps) to 2.4 min (24 atoms, 192 k-points, 2 steps) on 16 vCPUs (Intel Xeon), summing to 7.5 min.", "r²SCAN+U+rVV10 single point, 2 runs (12 atoms, 72 k-points, spin-polarised, light settings): 87 s to 1.7 min each on 16 vCPUs (Intel Xeon).", "r²SCAN+U+rVV10 single point with band energies, 2 runs (24 atoms, 192 k-points, spin-polarised): 3.9 min (bands at 52 k-points) and 5.8 min (bands at 154 k-points) on 16 vCPUs (Intel Xeon).", "Together these used 7.9 vCPU-hours."]}}